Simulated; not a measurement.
{"formula": "C", "space_group": "R-3m", "property": "dilute substitutional solute", "of": {"solute": "Al"}, "method": {"name": "r²SCAN+rVV10 supercell, relaxed in a fixed cell and corrected for its strain", "program": "dft", "known_error": "In pure non-magnetic metals, plain r²SCAN missed 22 measured heats of solution by 0.13 eV on average and up to 0.5, 32 changes of volume by 0.6 Å³ and up to 3.8, with transition metals' the worst, and 18 bindings with a vacancy by 0.07 eV and up to 0.2, and all three heats at saturation were 0.3 to 0.7 eV too high."}, "notes": ["One atom of Al took the place of one of C in a supercell of 98 atoms that repeats every 10.0 Å, and the atoms were relaxed in the fixed cell."], "caution": "Some of these results are doubtful; see the notes after them.", "structure": {"cell": {"a": 2.455, "c": 10.049}, "sites": [["C", "6c", 0, 0, 0.1667]], "relaxed_in": "r²SCAN+rVV10", "starting_structure": "a measured one from the Crystallography Open Database"}, "values": {"replaces": "C", "heat_of_solution_from_its_element_eV": 5.88, "heat_of_solution_at_saturation_eV": 6.27, "change_of_volume_Å3_per_solute_atom": 8.1, "strongest_binding_with_a_neighbouring_vacancy_eV": 7.68}, "ground_state": {"method": "r²SCAN+rVV10", "program": "dft", "energy_above_hull_meV_per_atom": 0, "magnetic_order": "none"}, "notes_on_the_results": {"notes": ["Its heat of solution is 5.88 eV, counted from fcc Al (space group Fm-3m). At saturation the heat is 6.27 eV, with a chemical potential, counted from the element at 0 K, of −0.39 eV for Al, in equilibrium with elemental C and solid Al₄C₃ from the Materials Project. The higher the heat at saturation, the less dissolves.", "Relaxing moves the nearest atoms: 3 C by 0.23 Å outwards. The Al ends 1.32 Å off the site, and as nearest neighbours has 4 C at 1.85 to 2.18 Å. By the cell's stress and the host's bulk modulus, each atom of Al would swell the crystal by 8.1 Å³, or 93% of a mean atom's volume. For the fixed cell's strain, 0.04 eV has been taken off its energy there. For a large misfit, larger cells changed the heats by up to 0.2 eV in our three tests, and may change them by more. This state has no moments, and no run started with one on the solute.", "Its binding energy with a vacancy of C at 1.42 Å is 7.68 eV, so they attract. There the Al moves 0.71 Å towards the empty site, which is 50% of the way. That is counted from the solute and the vacancy in cells of their own, with every cell corrected for its strain. The binding of 7.68 eV is counted from cells with net moments of 0.6 μB for the pair, 1.5 for the lone vacancy and 0.0 for the lone Al, which the real crystal may lack.", "No site between the atoms was calculated. Each cell was relaxed again after the Al, or a lone vacancy's neighbour, had been pushed 0.3 Å off its place, so that no symmetry could hold it. That lowered the cell's energy by 0.59 eV for the lone vacancy of C, and the results above are for that form. A lower form may still have been missed. Zero-point motion and the entropy of vibrations are left out.", "Only the neutral solute was calculated. The host's bands only touch or overlap slightly, so the real crystal may have a gap, and a charged solute may then cost less.", "The remaining notes are on the crystal's structure and ground state.", "The ground state's bands, in r²SCAN+rVV10, touch or overlap only slightly, and that functional can close a real gap."]}, "run_times": {"this_property": ["Choice of a supercell: 3 s on 16 vCPUs (AMD EPYC).", "r²SCAN+rVV10 single point, 3 runs (2 atoms, 3,136 k-points): 5 s each on 4 vCPUs (AMD EPYC), summing to 15 s.", "r²SCAN+rVV10 single point, 8 runs: from 27 s (97 atoms, 4×4×4 k-mesh) to 2.4 min (97 atoms, 4×4×4 k-mesh, spin-polarised) on 16 vCPUs, summing to 8.4 min.", "r²SCAN+rVV10 relaxation in a fixed cell, 12 runs (3×3×3 k-mesh): from 29 s (98 atoms, 4 steps) to 2.5 min (97 atoms, spin-polarised, 8 steps) on 16 vCPUs, summing to 13 min.", "Together these used 5.7 vCPU-hours.", "Its runs, timed or not, include those on the perfect crystal, but not any shared ones behind its elements' energies and its competing phases."]}}